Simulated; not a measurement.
{"material": "amorphous SiO₂/largely crystalline HfO₂ with an oxide layer of 50% Pr and 50% Ti, at 3.6×10¹⁴ cations/cm²", "family": "thinner and thicker dipole layers between amorphous silica and largely crystalline hafnia", "design": {"dopant": "Pr", "codopant": "Ti", "share": 50, "cations": 4}, "added_cations_1e14_per_cm2": {"Pr": 1.81, "Ti": 1.81}, "method": "Learned potentials made this structure. NEP89 quenched the two films, and PET-MAD relaxed them, and then, with every mass set to 25 u, melted the middle of the stack at 5000 K, held it at 3200 K for 4.5 ps, cooled it to 1400 K in 9 ps and then to 100 K, and relaxed it. r²SCAN in our DFT code at 500 eV (PAW, Γ point, dipole correction) then relaxed it for up to 12 steps, towards 0.12 eV/Å. Atoms tagged 0 stayed where the potentials put them, and those tagged 2 moved as one body. The undoped stacks' and crystalline oxides' values were calculated beforehand in our DFT code, with the same PAW files. A threshold shift is the vacuum step of a blank, which is the same stack with a layer of HfO₂, less this stack's. The learned potential is poor for open 4f shells, so it melted La in place of Pr, and only the DFT relaxation tells the two apart. There Pr is trivalent, with its 4f electrons held in the core, so their levels are left out of the gap. The blank's layer has as many cations as this one. What HSE06 adds to the blank is taken from a blank with eight. No cell was tested for whether bonds still join the silica to the hafnia.", "check_against_measurements": "At this dose the method failed its check. With La, Al and Y, mean shifts from the blank were 0.165 V off, where predicting no shift gives 0.166, though the three came out in the measured order. From the stack with no layer, which wasn't the check's zero, they were 0.05 V off. The measured values were interpolated or scaled from other doses, and the other elements and quantities are unchecked at this one. No measured shift was compared for Pr. Measured with Ti alone, in other stacks: about +0.25 V for 1 nm of its oxide (Maeng et al., Applied Physics Letters 96, 082905, 2010).", "limits": "There is no silicon channel, gate metal or fixed charge, and the layer was put at the interface by hand. The potentials have no explicit long-range electrostatics. PET-MAD's energies favour large dipoles more than r²SCAN's do, so it probably exaggerates differences between layers. The slab's free faces can set its gap. The melt's height is fixed by an assumed volume for each oxide, which the added thickness mostly repeats.", "note": "This is one small glass. Its step scatters from glass to glass by 0.6 to 1.2 V, depending on the layer, so only the mean of many is a prediction. A state's shares are as our DFT code divides it among the atoms, and another division would give other shares.", "caution": "Some of these results are doubtful; see the notes after them.", "zero_of_the_shifts": "The blank only adds HfO₂ to HfO₂, which should shift nothing, yet its vacuum step lies 0.21 ± 0.05 V from that of the stack with no layer, for an unknown cause. So the zero of these shifts is unsure by about that much, and those from the blank were mostly more negative than the measured ones.", "threshold_shift_of_all_cells_V": {"mean": -0.266, "standard_error": 0.067, "cells": 128, "mean_from_the_stack_with_no_layer": -0.053}, "r2SCAN": {"vacuum_step_hafnia_less_silica_eV": -0.028, "slab_gap_eV": 2.307, "highest_filled_state_shares": {"Si": 0.0, "O": 0.96, "Hf": 0.04, "Pr": 0.0, "Ti": 0.0}, "lowest_empty_state_shares": {"Si": 0.02, "O": 0.19, "Hf": 0.0, "Pr": 0.0, "Ti": 0.78}, "threshold_shift_V": -1.665, "largest_force_left_eV_per_angstrom": 0.097, "dopants": {"Pr": {"effective_coordination_number": 5.58, "oxygen_bond_angstrom": 2.475, "share_of_its_oxygens_on_Si": 0.69, "share_of_its_oxygens_on_Hf": 0.46}, "Ti": {"effective_coordination_number": 4.15, "oxygen_bond_angstrom": 1.847, "share_of_its_oxygens_on_Si": 0.67, "share_of_its_oxygens_on_Hf": 0.22}}, "Si_O_Si_bridges": 39, "oxygens_on_one_Si": 18, "O_O_bonds": 0}, "structure_from_the_learned_potentials": {"cell_angstrom": [10.5, 10.5, 28.0], "elements": "Si Si O O O Si O Si Si O O Si O O Si O O O O O O Si O O Si Si Si Si O O O Si O O O O Si O Si O O O O O Si O O O Si O O Si O Si O O Si O O O Si O Si O O O O O Si O Si O Hf O Hf O O O O O O O O O Hf Hf Hf Hf O O O O O O O Hf Hf Hf O O O O O Hf Hf O O O O Hf O Hf O O O Hf O Hf Hf O Hf O O Hf O O O O Hf Hf Hf O Hf O O O O O Hf O Hf O O O O Pr O O O O Pr O Ti O Ti", "tags": "11010011101110000100101101000010011000100000001101111100010111110011101111111111112121212122211211222122222122221212212212121221212111212111122211111111111", "positions_angstrom": [[3.126, 4.025, 14.175], [5.649, 7.472, 9.483], [6.332, 1.3, 5.228], [4.162, 4.109, 12.866], [5.314, 8.679, 8.435], [4.929, 1.329, 6.082], [3.5, 1.274, 12.016], [7.65, 3.477, 10.48], [1.547, 9.597, 13.381], [9.841, 3.925, 6.955], [8.351, 4.552, 11.588], [9.526, 3.349, 11.962], [0.47, 3.774, 11.36], [1.359, 10.039, 5.475], [8.41, 9.022, 7.422], [3.289, 8.158, 5.655], [5.456, 6.79, 6.451], [8.658, 2.294, 10.997], [3.045, 9.826, 7.668], [9.927, 9.384, 6.993], [4.423, 6.522, 10.054], [8.284, 3.799, 7.417], [2.988, 3.18, 10.482], [4.58, 4.969, 18.104], [10.483, 0.13, 6.12], [9.533, 7.69, 12.833], [7.74, 1.018, 6.002], [6.879, 6.454, 7.146], [4.402, 2.863, 6.162], [0.426, 1.409, 6.99], [6.858, 4.306, 14.051], [3.821, 6.833, 6.434], [3.861, 0.31, 5.391], [6.728, 10.036, 14.22], [3.043, 2.476, 14.573], [8.003, 7.577, 6.817], [0.567, 2.962, 7.381], [3.082, 6.84, 7.912], [1.49, 3.737, 10.123], [7.867, 2.301, 6.989], [8.279, 9.181, 9.014], [9.19, 0.723, 5.249], [6.716, 6.516, 8.765], [3.444, 5.372, 5.808], [4.472, 10.071, 8.441], [1.948, 3.514, 6.807], [5.991, 2.81, 19.054], [4.097, 10.364, 9.971], [2.856, 9.693, 6.037], [4.986, 9.655, 12.3], [6.046, 3.473, 10.758], [3.312, 5.75, 9.07], [6.543, 7.956, 10.746], [5.981, 4.231, 18.128], [8.104, 3.951, 9.008], [0.556, 2.949, 8.999], [3.469, 4.04, 6.757], [0.098, 8.8, 13.361], [7.447, 10.14, 6.784], [8.103, 7.525, 13.599], [6.341, 0.015, 12.69], [1.239, 0.646, 13.602], [1.126, 5.961, 13.879], [10.318, 6.252, 12.958], [3.98, 4.497, 8.262], [5.157, 0.792, 7.615], [1.903, 5.293, 9.708], [7.481, 10.168, 11.538], [3.676, 10.245, 11.547], [7.414, 4.981, 6.721], [7.925, 8.906, 10.608], [9.14, 8.076, 11.278], [7.875, 7.088, 18.318], [2.329, 9.44, 11.906], [7.787, 1.718, 18.66], [1.438, 5.279, 18.082], [5.913, 1.58, 12.823], [9.298, 0.346, 18.52], [9.63, 6.14, 17.591], [9.108, 3.952, 16.0], [4.02, 2.319, 17.019], [0.946, 6.53, 15.397], [2.375, 9.574, 22.763], [9.228, 3.02, 18.942], [2.373, 2.89, 21.238], [9.046, 10.254, 16.614], [5.872, 8.139, 21.244], [0.975, 7.136, 17.357], [4.123, 6.736, 20.758], [4.693, 10.226, 18.134], [9.374, 9.571, 22.768], [7.623, 9.258, 20.951], [2.372, 1.514, 22.71], [2.132, 8.334, 18.996], [5.302, 7.078, 13.971], [4.125, 0.225, 22.335], [3.504, 7.313, 14.954], [3.652, 1.313, 18.672], [2.374, 6.765, 22.713], [0.623, 9.258, 20.948], [0.626, 6.737, 20.757], [0.231, 9.067, 17.057], [0.623, 4.008, 20.945], [5.873, 2.891, 21.238], [7.624, 0.224, 22.336], [2.371, 4.323, 22.764], [7.622, 6.738, 20.757], [2.589, 3.034, 19.109], [4.122, 1.487, 20.754], [7.624, 5.474, 22.337], [0.626, 1.486, 20.752], [9.374, 2.89, 21.238], [9.398, 8.202, 19.174], [5.875, 4.319, 22.767], [3.559, 4.994, 15.401], [4.123, 5.474, 22.339], [7.625, 1.486, 20.753], [6.714, 8.087, 15.108], [0.624, 5.474, 22.336], [9.374, 6.761, 22.711], [0.581, 9.826, 18.918], [4.124, 4.008, 20.95], [7.894, 8.601, 16.708], [9.374, 8.14, 21.242], [2.974, 7.206, 16.91], [4.127, 9.261, 20.946], [9.374, 1.51, 22.706], [1.161, 3.234, 16.5], [2.375, 8.141, 21.241], [4.287, 8.328, 18.094], [0.624, 0.225, 22.334], [6.007, 7.841, 18.961], [2.918, 4.082, 17.388], [7.344, 0.964, 16.884], [5.873, 9.568, 22.772], [9.995, 1.061, 15.607], [9.374, 4.321, 22.765], [7.242, 5.138, 18.487], [0.729, 2.236, 14.648], [6.346, 3.534, 16.652], [10.227, 4.191, 17.6], [5.875, 1.508, 22.705], [7.624, 4.008, 20.948], [5.871, 6.76, 22.713], [7.122, 6.346, 16.156], [5.445, 1.613, 15.366], [9.74, 2.874, 13.443], [1.497, 4.327, 13.881], [2.57, 9.011, 14.492], [1.939, 0.516, 18.333], [6.247, 5.72, 12.449], [5.002, 8.41, 16.157], [7.485, 4.643, 15.656], [2.519, 6.546, 13.328], [4.416, 2.746, 11.614]]}, "structure_after_r2SCAN": {"cell_angstrom": [10.5, 10.5, 28.0], "elements": "Si Si O O O Si O Si Si O O Si O O Si O O O O O O Si O O Si Si Si Si O O O Si O O O O Si O Si O O O O O Si O O O Si O O Si O Si O O Si O O O Si O Si O O O O O Si O Si O Hf O Hf O O O O O O O O O Hf Hf Hf Hf O O O O O O O Hf Hf Hf O O O O O Hf Hf O O O O Hf O Hf O O O Hf O Hf Hf O Hf O O Hf O O O O Hf Hf Hf O Hf O O O O O Hf O Hf O O O O Pr O O O O Pr O Ti O Ti", "tags": "11010011101110000100101101000010011000100000001101111100010111110011101111111111112121212122211211222122222122221212212212121221212111212111122211111111111", "positions_angstrom": [[3.205, 4.252, 14.076], [5.665, 7.48, 9.495], [6.332, 1.3, 5.228], [4.214, 4.334, 12.739], [5.314, 8.679, 8.435], [4.929, 1.329, 6.082], [3.502, 1.379, 11.968], [7.648, 3.572, 10.501], [1.561, 9.804, 13.408], [9.841, 3.925, 6.955], [8.349, 4.675, 11.58], [9.534, 3.471, 11.97], [0.459, 3.879, 11.331], [1.359, 10.039, 5.475], [8.41, 9.022, 7.422], [3.289, 8.158, 5.655], [5.456, 6.79, 6.451], [8.643, 2.397, 11.05], [3.045, 9.826, 7.668], [9.927, 9.384, 6.993], [4.439, 6.523, 10.054], [8.284, 3.799, 7.417], [2.979, 3.25, 10.459], [4.883, 5.329, 17.868], [10.483, 0.13, 6.12], [9.591, 7.873, 12.827], [7.74, 1.018, 6.002], [6.879, 6.454, 7.146], [4.402, 2.863, 6.162], [0.426, 1.409, 6.99], [6.828, 4.249, 14.116], [3.821, 6.833, 6.434], [3.861, 0.31, 5.391], [6.801, 10.272, 14.137], [3.154, 2.702, 14.434], [8.003, 7.577, 6.817], [0.567, 2.962, 7.381], [3.082, 6.84, 7.912], [1.478, 3.782, 10.103], [7.867, 2.301, 6.989], [8.279, 9.181, 9.014], [9.19, 0.723, 5.249], [6.716, 6.516, 8.765], [3.444, 5.372, 5.808], [4.472, 10.071, 8.441], [1.948, 3.514, 6.807], [6.178, 3.179, 18.98], [4.092, 10.396, 9.958], [2.856, 9.693, 6.037], [4.985, 9.769, 12.291], [6.044, 3.622, 10.741], [3.315, 5.756, 9.074], [6.576, 7.949, 10.758], [6.27, 4.598, 18.061], [8.104, 3.951, 9.008], [0.556, 2.949, 8.999], [3.469, 4.04, 6.757], [0.093, 9.022, 13.395], [7.447, 10.14, 6.784], [8.145, 7.675, 13.537], [6.334, 0.155, 12.616], [1.265, 0.858, 13.62], [1.243, 6.218, 13.865], [10.401, 6.462, 12.977], [3.98, 4.497, 8.262], [5.157, 0.792, 7.615], [1.877, 5.331, 9.66], [7.434, 10.255, 11.443], [3.665, 10.34, 11.539], [7.414, 4.981, 6.721], [7.93, 8.955, 10.606], [9.206, 8.227, 11.264], [8.1, 7.448, 18.308], [2.299, 9.586, 11.918], [7.988, 2.104, 18.512], [1.623, 5.596, 18.042], [5.925, 1.732, 12.658], [9.484, 0.704, 18.452], [9.82, 6.484, 17.507], [9.487, 4.422, 15.744], [4.341, 2.733, 16.867], [1.167, 6.801, 15.385], [2.619, 9.968, 22.642], [9.444, 3.395, 18.775], [2.616, 3.284, 21.117], [9.207, 10.502, 16.586], [6.116, 8.533, 21.123], [1.14, 7.5, 17.418], [4.367, 7.13, 20.637], [4.832, 10.519, 18.03], [9.618, 9.964, 22.647], [7.866, 9.652, 20.83], [2.616, 1.908, 22.589], [2.35, 8.743, 18.898], [5.386, 7.279, 13.926], [4.369, 0.619, 22.214], [3.578, 7.536, 14.931], [3.966, 1.71, 18.523], [2.617, 7.158, 22.592], [0.867, 9.651, 20.827], [0.87, 7.13, 20.636], [0.461, 9.453, 16.997], [0.867, 4.401, 20.824], [6.117, 3.285, 21.117], [7.868, 0.617, 22.215], [2.614, 4.716, 22.644], [7.865, 7.132, 20.636], [2.88, 3.41, 18.984], [4.366, 1.88, 20.633], [7.867, 5.868, 22.216], [0.869, 1.88, 20.631], [9.617, 3.284, 21.117], [9.662, 8.554, 19.047], [6.118, 4.713, 22.646], [3.709, 5.234, 15.263], [4.366, 5.868, 22.218], [7.868, 1.88, 20.632], [6.803, 8.319, 15.046], [0.868, 5.867, 22.215], [9.617, 7.155, 22.59], [0.847, 10.314, 18.821], [4.367, 4.402, 20.829], [8.058, 8.83, 16.589], [9.617, 8.534, 21.121], [3.135, 7.416, 16.916], [4.37, 9.654, 20.826], [9.617, 1.904, 22.586], [1.415, 3.55, 16.433], [2.618, 8.534, 21.12], [4.467, 8.622, 18.039], [0.868, 0.619, 22.213], [6.24, 8.239, 18.87], [3.149, 4.471, 17.293], [7.488, 1.194, 16.817], [6.116, 9.962, 22.651], [10.101, 1.432, 15.676], [9.618, 4.714, 22.644], [7.45, 5.552, 18.507], [0.849, 2.505, 14.636], [6.913, 3.777, 16.747], [10.472, 4.549, 17.466], [6.118, 1.902, 22.584], [7.868, 4.402, 20.827], [6.114, 7.153, 22.592], [7.258, 6.528, 15.992], [5.836, 2.116, 15.207], [9.777, 3.043, 13.453], [1.581, 4.576, 13.821], [2.597, 9.226, 14.507], [2.21, 0.954, 18.205], [6.23, 5.787, 12.489], [5.117, 8.624, 16.096], [7.777, 4.901, 15.516], [2.614, 6.794, 13.255], [4.427, 2.85, 11.592]]}, "notes_on_the_results": {"known_limit": "Where our DFT code holds a lanthanide's 4f shell in the core, it uses pslibrary's PAW files with an added f projector. That projector was set by agreement with VASP, so a repeat in VASP isn't wholly independent. "}, "run_times": ["melt and quench of 2 cells with the learned potential PET-MAD, 64 runs (155 atoms): 2,982 to 7,378 s each on 4 vCPUs (AMD EPYC, Intel Xeon).", "r²SCAN relaxation in our DFT code, 128 runs (155 atoms): 131 to 1,157 s each on 16 vCPUs (AMD EPYC, Intel Xeon).", "HSE06 single point in our DFT code, 4 runs (155 atoms): 582 to 663 s each on 16 vCPUs (AMD EPYC)."]}